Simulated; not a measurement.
{"formula": "Ca5C4S", "space_group": "Cm", "property": "relaxed structure and formation energy", "method": {"name": "r²SCAN", "program": "dft", "known_error": "On alloys and other crystals with few anions or none in our tests, it missed measured formation enthalpies by 0.05 eV per atom and volumes by 1.5% on average. Its competing phases and elements may have used any of our builds. Put on one zero, their energies agreed within 0.13 meV per atom in nine of ten, but about one magnetic run in fifty ended in another state."}, "notes": ["A learned potential took the relaxation's first steps, and DFT finished it. No distortion of lower symmetry was looked for, except any that an order of spins or orbitals brings, so the crystal may be unstable against one.", "The hull is built from a list of measured and predicted phases of these elements, in the same method. Most of those were relaxed by a learned potential and then loosely by DFT, which in a few left the potential's cell as it was.", "The states at the Fermi level are averaged over about 0.1 eV.", "A label such as Ca1 counts that element's sites, in the structure's order.", "Our list of phases has no other structure of this formula, so none was compared."], "caution": "Some of these results are doubtful; see the notes after them.", "structure": {"cell": {"a": 13.11, "b": 3.827, "c": 9.918, "beta": 114.17}, "sites": [["Ca", "2a", 0, 0, 0], ["Ca", "2a", 0.1712, 0, 0.7862], ["Ca", "2a", 0.3761, 0, 0.5706], ["Ca", "2a", 0.5923, 0, 0.3814], ["Ca", "2a", 0.7932, 0, 0.1644], ["C", "2a", 0.3498, 0, 0.0112], ["C", "2a", 0.4318, 0, 0.1372], ["C", "2a", 0.5335, 0, 0.815], ["C", "2a", 0.6192, 0, 0.9374], ["S", "2a", 0.2, 0, 0.2883]], "relaxed_in": "r²SCAN", "before_relaxation": {"source": "a calculated one from the Open Quantum Materials Database", "space_group": "Cm", "cell": {"a": 13.132, "b": 3.832, "c": 9.923, "beta": 114.12}, "sites": [["Ca", "2a", 0, 0, 0], ["Ca", "2a", 0.1705, 0, 0.7862], ["Ca", "2a", 0.3754, 0, 0.5703], ["Ca", "2a", 0.5909, 0, 0.3795], ["Ca", "2a", 0.792, 0, 0.1618], ["C", "2a", 0.3487, 0, 0.0093], ["C", "2a", 0.4313, 0, 0.1364], ["C", "2a", 0.5327, 0, 0.8124], ["C", "2a", 0.6185, 0, 0.9363], ["S", "2a", 0.2004, 0, 0.2896]]}}, "values": {"formation_energy_eV_per_atom": -0.56, "energy_above_hull_meV_per_atom": 119, "cohesive_energy_eV_per_atom": 4.94, "band_gap_eV": 0.0, "states_at_fermi_level_per_eV_per_atom": 0.37, "unenhanced_sommerfeld_coefficient_mJ_per_K2_per_mol_of_atoms": 0.88, "density_g_per_cm3": 2.05, "volume_Å3_per_atom": 22.7, "magnetic_order": "ferromagnetic", "kind_of_order_is_decided_in_this_method": false, "net_moment_μB_per_formula_unit": 0.42, "dimensions_of_bonding": 3, "is_polar": true, "nearest_neighbours_Å": {"C–C": 1.27, "Ca–C": 2.46, "Ca–S": 2.75}, "neighbours": {"Ca1": "8 C (4 at 2.70, 2 at 2.78 and 2 at 2.81 Å) and 1 S at 2.99 Å", "Ca2": "5 C (1 at 2.49, 2 at 2.69 and 2 at 2.72 Å)", "Ca3": "1 C at 2.46 Å and 1 S at 2.81 Å (C–Ca–S 179°)", "Ca4": "1 C at 2.47 Å and 2 S at 2.75 Å [CaCS₂, with angles of 88 and 91°]", "Ca5": "5 C (1 at 2.46 and 4 at 2.73 Å) and 2 S at 2.81 Å", "C1, C2, C3 and C4": "1 C at 1.27 Å and 5 Ca at 2.46 to 2.81 Å", "S": "6 Ca (2 at 2.75, 3 at 2.81 and 1 at 2.99 Å)"}, "shortest_distances_of_other_pairs_Å": {"Ca–Ca": 3.66}, "lowest_mixture_of_other_formulas": [{"formula": "Ca2C3", "space_group": "C2/m", "share_of_atoms": 0.667, "formation_energy_eV_per_atom": -0.28, "structure_is_from": "our own calculations"}, {"formula": "CaS", "space_group": "Fm-3m", "share_of_atoms": 0.2, "formation_energy_eV_per_atom": -2.461, "structure_is_from": "the Materials Project"}, {"formula": "Ca", "share_of_atoms": 0.133}], "energy_above_that_mixture_meV_per_atom": 119}, "notes_on_the_results": {"notes": ["Through its 1 to 8 C and 0 to 2 S, each Ca shares faces with 0 to 4 Ca, edges with 0 to 8 Ca, and corners with 4 to 9 Ca.", "The formation energy is relative to fcc Ca, graphite and orthorhombic S₈.", "The magnetic order is undecided, since no order with opposed spins was tried. DFT often gives a metal weak moments that the real one lacks, so this one's may not be real."]}, "run_times": {"relaxation_and_ground_state": ["The learned potential PET-MAD, first guess at the structure, which DFT may not use (10 atoms): 15 s on 4 vCPUs (AMD EPYC).", "r²SCAN single point, 2 runs (10 atoms): 12 s (144 k-points, light settings) and 30 s (48 k-points, spin-polarised) on 4 vCPUs (AMD EPYC).", "r²SCAN single point, 4 runs (10 atoms): from 17 s (144 k-points, spin-polarised, light settings) to 50 s (400 k-points, spin-polarised) on 16 vCPUs (AMD EPYC), summing to 1.8 min.", "r²SCAN relaxation (10 atoms, 200 k-points, spin-polarised, 5 steps): 44 s on 16 vCPUs (AMD EPYC).", "r²SCAN single point with band energies (10 atoms, 400 k-points, bands at 282 k-points, spin-polarised): 63 s on 16 vCPUs (AMD EPYC).", "Together these used 60 vCPU-minutes."]}}